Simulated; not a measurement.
{"formula": "Al4GeO8", "space_group": "C2/m", "property": "surface energy and band edges", "of": {"face": "(2 0 -1)", "termination": "O, with Al at 0.95 Å beneath it as cut"}, "method": {"name": "r²SCAN on a slab, with HSE06 for the band edges that are marked so", "program": "dft", "known_error": "In our tests on ten faces, ionisation energies were on average 0.4 eV off in HSE06 and 0.8 in r²SCAN, and up to 1.1 and 1.7 too low (MgO), and seven faces' affinities 0.3 and 0.4 eV off on average, and up to 0.9 and 1.2; the surface energy is untested."}, "notes": ["The band edges are the crystal's own, and leave out the face's states in the gap.", "The cut isn't flat, but goes round some atoms.", "The cut breaks 9.1 Al–O (1.88 Å) bonds per nm², for the two new faces together.", "The slab is bare and stoichiometric. A learned potential (PET-OMat) chose its cut and starting positions, from which r²SCAN relaxed it, with its middle held. A reconstruction may have been missed.", "The remaining notes are on the crystal's structure and ground state.", "The gap in r²SCAN is typically 20 to 30% too narrow, by our tests."], "structure": {"cell": {"a": 11.731, "b": 2.911, "c": 9.144, "beta": 124.61}, "sites": [["Al", "4i", 0.2396, 0, 0.6357], ["Al", "4i", 0.4622, 0, 0.2856], ["Ge", "2a", 0, 0, 0], ["O", "4i", 0.1072, 0, 0.69], ["O", "4i", 0.1651, 0, 0.2205], ["O", "4i", 0.3557, 0, 0.5403], ["O", "4i", 0.4386, 0, 0.0773]], "relaxed_in": "r²SCAN", "starting_structure": "a calculated one, made by putting other elements into a structure from the Materials Project or the Crystallography Open Database and relaxing it with the learned potential PET-OMat", "slab": {"atoms": 39, "thickness_A": 17.5, "surface_cell": {"a": 2.91, "b": 7.69, "gamma": 79.1}}}, "values": {"surface_energy_J_per_m2": 1.1, "ionisation_energy_eV": 9.37, "electron_affinity_eV": 4.56, "ionisation_energy_hse06_eV": 10.25, "electron_affinity_hse06_eV": 4.3, "gap_at_face_eV": 3.85, "filled_surface_states_above_valence_top_eV": 0.95, "tensile_surface_stress_averaged_over_directions_N_per_m": 1.4, "outer_atoms_move_out_from_slab_middle_A": {"O": 0.01}}, "ground_state": {"method": "r²SCAN", "program": "dft", "energy_above_hull_meV_per_atom": 16, "magnetic_order": "none"}, "run_times": {"this_property": ["The learned potential PET-OMat, first guess at the structure, which DFT may not use (13 atoms): 10 s on 4 vCPUs (Intel Xeon).", "The learned potential PET-OMat, screening and relaxations of candidate slabs, 3 runs (at most 128 atoms): from 76 s (1 face) to 7.4 min (14 faces) on 16 vCPUs, summing to 10 min.", "r²SCAN relaxation in a fixed cell (26 atoms, 18 k-points, cell with vacuum, 4 steps): 24 s on 4 vCPUs (Intel Xeon Platinum 8124M).", "r²SCAN relaxation in a fixed cell, 5 runs (cell with vacuum): from 8 s (26 atoms, 18 k-points, 5 steps) to 57 s (156 atoms, 4 k-points, 6 steps) on 16 vCPUs (AMD EPYC), summing to 2.1 min.", "r²SCAN single point, 7 runs: from 10 s (26 atoms, 10 k-points, cell with vacuum) to 26 s (26 atoms, 21 k-points, cell with vacuum) on 4 vCPUs, summing to 1.7 min.", "r²SCAN single point, 5 runs (cell with vacuum): from 9 s (39 atoms, 28 k-points) to 43 s (156 atoms, 6 k-points) on 16 vCPUs (AMD EPYC), summing to 2.0 min.", "r²SCAN single point with band energies, 3 runs (cell with vacuum): from 19 s (39 atoms, 21 k-points, bands at 44 k-points) to 89 s (156 atoms, 6 k-points, bands at 14 k-points) on 16 vCPUs (AMD EPYC), summing to 2.1 min.", "r²SCAN single point with band energies, 2 runs (13 atoms, bands at 1 k-point): 7 s (48 k-points) and 8 s (81 k-points) on 4 vCPUs (Intel Xeon).", "HSE06 single point with band energies (13 atoms, 48 k-points, bands at 1 k-point): 11 s on 16 vCPUs (AMD EPYC).", "HSE06 single point, 2 runs (26 atoms, 10 k-points, cell with vacuum): 53 to 91 s each on 16 vCPUs (AMD EPYC).", "HSE06 single point (104 atoms, 4 k-points, cell with vacuum): 23 min on 32 vCPUs (AMD EPYC).", "Together these used 17 vCPU-hours.", "These runs were for 3 cuts of its faces together."]}}